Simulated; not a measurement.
{"formula": "BiO2", "space_group": "P4_2/mnm", "property": "band gap", "method": {"name": "HSE06, without phonons or spin–orbit coupling, but for the values that name the coupling", "program": "dft", "known_error": "In our tests HSE06 closed several narrow gaps, of up to 0.3 eV, and an optical one of 0.75 eV. A zero can also be false where the real crystal has a lower symmetry."}, "notes": ["The calculation keeps the crystal's symmetry, so it could miss a gap that needs orbitals or charges to order, or atoms to pair."], "caution": "The crystal's structure or ground state is in some doubt; see the notes after the results.", "values": {"band_gap_eV": 0.0, "band_gap_with_spin_orbit_eV": 0.0}, "measured": ["Measured on BiO2 (C2/c): optical gap 2.0 eV (at an unstated temperature).", "Measured on Bi2O4 (monoclinic, C2/c): optical gap 2.0 eV (powder, UV-Vis diffuse reflectance)."], "structure": {"cell": {"a": 5.105, "c": 3.53}, "sites": [["Bi", "2a", 0, 0, 0], ["O", "4f", 0.3072, 0.3072, 0]], "relaxed_in": "r²SCAN", "starting_structure": "a calculated one from the Materials Project"}, "ground_state": {"method": "r²SCAN", "program": "dft", "energy_above_hull_meV_per_atom": 96, "band_gap_eV": 0.0, "band_gap_with_spin_orbit_eV": 0.0, "magnetic_order": "none"}, "notes_on_the_results": {"notes": ["When HSE06 is made self-consistent with spin–orbit coupling, there is still no gap.", "The remaining notes are on the crystal's structure and ground state.", "The crystal's relaxation began in space group Imma with 12 atoms in the primitive cell, and ended within 0.03 Å of the higher symmetry of space group P4_2/mnm.", "The crystal lies 96 meV per atom above another structure of this formula, a measured one (COD 9009765) in space group C2/c.", "By the formula's charges, its Bi has a partly filled s shell, so in the real crystal those ions may split into two valences and open a gap. In our tests BaBiO₃, SrBiO₃ and BiO₂ were metals with one Bi site, but had gaps in lower forms with two."]}, "run_times": {"this_property": ["HSE06 single point with band energies (6 atoms, 250 k-points, bands at 5 k-points): 47 s on 16 vCPUs (AMD EPYC).", "r²SCAN+SOC single point with band energies (6 atoms, 300 k-points, with a search for the band edges over many further k-points): 5 s on 16 vCPUs (AMD EPYC).", "HSE06+SOC single point with band energies (6 atoms, 250 k-points, bands at 2 k-points): 2.4 min on 16 vCPUs (AMD EPYC).", "Together these used 53 vCPU-minutes."]}}